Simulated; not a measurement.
{"material": "PbTa3S6", "space_group": "P6_3/mcm (193)", "method": "Plane-wave PAW DFT in our DFT code, on a perfect, fully ordered crystal, which may really be disordered, or stable only at another pressure or temperature. The main method, r²SCAN, relaxed it at 0 K within its space group, and searched its primitive cell for a lower electronic or magnetic state. Its Fermi surface is in r²SCAN, PBEsol, LAK (the meta-GGA of Lebeda, Aschebrock and Kümmel), HSE06 and r²SCAN with spin–orbit coupling, all from that structure and any moments, with no further search. Spin–orbit coupling is left out unless it's named. The interpolated bands were cut into sheets at a row of energies, for a thermal mean at 295 K, and Chambers's formula was summed over the electrons' semiclassical orbits on them, without magnetic breakdown. Except in any section on phonons, the scattering isn't calculated. Every state is assumed to have either the same mean free path λ or the same relaxation time, whose size then cancels from the weak-field Hall coefficient. The Hall tensors for assumed scattering in r²SCAN, PBEsol, LAK, HSE06 and r²SCAN with spin–orbit coupling, at 295 and 0 K, and any bands' parts of them, come instead from further runs, in which our own code summed the weak-field limit of Chambers's formula over the sheets' triangles, with no orbits. Those sheets were cut at the usual accuracy.", "definitions": "The Hall tensor R is that of E = (R B) × J, and is negative for electrons. Its mean is a third of its trace. The Hall density is 1/|eR|, from that mean, and counts the carriers only for a single round pocket. ρλ is the resistivity times an equal path, and its mean is that of the mean conductivity. The Hall mobility is the size of the mean R over the mean resistivity, so in an anisotropic metal it mixes directions. It's left out where the anisotropy is extreme, or puts it above the mobility for every choice of axes. The ballistic conductance is per area of the named plane. x lies along a, y in the plane of a and b, and z at right angles to both.", "tests": "Our tests, as shares of a Hall tensor's largest component (or of 0.5e-10 m³/C, if that is more), for assumed scattering: in the main method, finer meshes and sheets moved about 4,000 metals' tensors at 0 K by a median 0.3%, about one in 100 by over 10%, and the worst by 56%. Our own sum over the triangles stands in for the orbits where the usual sheets failed, where ρλ differs over tenfold between directions, or where the tensors at 0 and 295 K lie very far apart. In PBEsol, VASP with BoltzTraP2 repeated 131 cells of up to 8 atoms within a median 2.5% for equal paths and 5% for equal times, though a tenth were over about 20% off, and the worst 73%. The finer settings moved the mean transverse magnetoresistance at 100 T nm by a median 0.3% of itself and up to 20%, where it's over 0.001%. HSE06's k-mesh is twice as coarse as the others', and neither it nor the phonons' meshes were tested.", "lab_check": "Our Hall coefficients missed their lab check, which was fixed beforehand for equal paths. In 15 nonmagnetic compounds at room temperature, two of them silicides and none an aluminide, the main method's differed from the measured ones by a median 59%, with one sign wrong, and 5 of 14 elements' signs were wrong too. For equal times the compounds' differed by 57%, with no sign wrong. With the phonons' own scattering they differed by 39%, with no sign wrong, in the 14 that gave a value. Most of the measurements are of films or were read off figures, and three doubtful ones were left out. Other studies of three of our worst misses, which we looked for only afterwards, differ from those used by up to tenfold and lie nearer to ours, so these figures may overstate our errors up to twofold.", "doubts": ["Some of these results are doubtful; see the notes after them."], "with_the_phonons'_scattering": "Its phonons weren't calculated, so its stability is unchecked too.", "Hall_coefficient_at_295_K_for_assumed_scattering_1e-10_m3_C": {"r²SCAN": {"equal_mean_free_paths": {"field along a": 8.79, "field along c": 16.0, "mean": 11.2}, "equal_relaxation_times": {"field along a": 6.27, "field along c": 15.0, "mean": 9.18}}, "PBEsol": {"equal_mean_free_paths": {"field along a": 8.94, "field along c": 15.8, "mean": 11.2}, "equal_relaxation_times": {"field along a": 6.79, "field along c": 15.0, "mean": 9.51}}, "LAK": {"equal_mean_free_paths": {"field along a": 8.82, "field along c": 16.4, "mean": 11.3}, "equal_relaxation_times": {"field along a": 6.82, "field along c": 15.1, "mean": 9.59}}, "HSE06": {"equal_mean_free_paths": {"field along a": 9.11, "field along c": 16.3, "mean": 11.5}, "equal_relaxation_times": {"field along a": 6.8, "field along c": 14.9, "mean": 9.51}}, "r²SCAN with spin–orbit coupling": {"equal_mean_free_paths": {"field along a": 9.65, "field along c": 16.7, "mean": 12.0}, "equal_relaxation_times": {"field along a": 11.0, "field along c": 14.9, "mean": 12.3}}}, "its_mean_for_equal_paths": {"sign": "All 5 methods with a value have it positive, though they share that assumption.", "range_across_methods_1e-10_m3_C": 0.8, "as_percent_of_their_mean_size": 7.0}, "from_that_mean": {"r²SCAN": {"sign": "as of holes", "Hall_density_1e22_per_cm3": 0.558, "Hall_density_per_atom": 0.122, "Hall_mobility_for_each_nm_of_path_cm2_V_s": 2.91}, "PBEsol": {"sign": "as of holes", "Hall_density_1e22_per_cm3": 0.556, "Hall_density_per_atom": 0.121, "Hall_mobility_for_each_nm_of_path_cm2_V_s": 2.94}, "LAK": {"sign": "as of holes", "Hall_density_1e22_per_cm3": 0.551, "Hall_density_per_atom": 0.12, "Hall_mobility_for_each_nm_of_path_cm2_V_s": 2.91}, "HSE06": {"sign": "as of holes", "Hall_density_1e22_per_cm3": 0.543, "Hall_density_per_atom": 0.118, "Hall_mobility_for_each_nm_of_path_cm2_V_s": 2.96}, "r²SCAN with spin–orbit coupling": {"sign": "as of holes", "Hall_density_1e22_per_cm3": 0.52, "Hall_density_per_atom": 0.113, "Hall_mobility_for_each_nm_of_path_cm2_V_s": 3.04}}, "by_band_in_r²SCAN_for_equal_paths": {"about": "The bands near the Fermi level, upwards in energy, but for those with next to no part. Two that a screw axis sticks together on a face of the zone count as one.", "bands": [{"percent_of_the_conductivity": 21.3, "part_of_the_mean_Hall_coefficient_1e-10_m3_C": 4.96}, {"percent_of_the_conductivity": 26.4, "part_of_the_mean_Hall_coefficient_1e-10_m3_C": 2.89}, {"percent_of_the_conductivity": 52.3, "part_of_the_mean_Hall_coefficient_1e-10_m3_C": 3.34}]}, "magnetoresistance": {"about": "The rise of the resistivity in a field, in % and to no finer than 0.001, for equal paths. It depends only on the field times the path. A mean is over fields and currents along x, y and z. These values have no lab check.", "transverse_mean": {"r²SCAN": {"100 T nm": 1.5, "1000 T nm": 36.0}, "PBEsol": {"100 T nm": 1.7, "1000 T nm": 39.0}, "LAK": {"100 T nm": 1.6, "1000 T nm": 35.0}, "HSE06": {"100 T nm": 1.7, "1000 T nm": 37.0}, "r²SCAN with spin–orbit coupling": {"100 T nm": 2.3, "1000 T nm": 67.0}}, "longitudinal_mean": {"r²SCAN": {"100 T nm": 0.09, "1000 T nm": 0.56}, "PBEsol": {"100 T nm": 0.12, "1000 T nm": 0.75}, "LAK": {"100 T nm": 0.049, "1000 T nm": 0.35}, "HSE06": {"100 T nm": 0.052, "1000 T nm": 0.34}, "r²SCAN with spin–orbit coupling": {"100 T nm": 0.055, "1000 T nm": 0.53}}, "in_r²SCAN_at_100_T_nm": {"field along x": {"current along x": 0.007, "current along y": 0.008, "current along z": 4.4}, "field along y": {"current along x": 0.008, "current along y": 0.007, "current along z": 4.5}, "field along z": {"current along x": 0.074, "current along y": 0.074, "current along z": 0.26}}}, "Fermi_surface": {"r²SCAN": {"rho_lambda_1e-16_ohm_m2": {"along a": 26.4, "along c": 434.0, "mean": 38.5}, "mean_speed_1e5_m_s": 4.12, "ballistic_conductance_1e15_S_m2": {"(0001)": 0.0579, "(10-10)": 0.243, "(11-20)": 0.245, "(10-11)": 0.231}}, "PBEsol": {"rho_lambda_1e-16_ohm_m2": {"along a": 26.3, "along c": 363.0, "mean": 38.1}, "mean_speed_1e5_m_s": 3.98, "ballistic_conductance_1e15_S_m2": {"(0001)": 0.0629, "(10-10)": 0.245, "(11-20)": 0.247, "(10-11)": 0.233}}, "LAK": {"rho_lambda_1e-16_ohm_m2": {"along a": 26.8, "along c": 423.0, "mean": 38.9}, "mean_speed_1e5_m_s": 4.17, "ballistic_conductance_1e15_S_m2": {"(0001)": 0.0585, "(10-10)": 0.241, "(11-20)": 0.243, "(10-11)": 0.229}}, "HSE06": {"rho_lambda_1e-16_ohm_m2": {"along a": 26.6, "along c": 513.0, "mean": 38.9}, "mean_speed_1e5_m_s": 4.84, "ballistic_conductance_1e15_S_m2": {"(0001)": 0.0532, "(10-10)": 0.241, "(11-20)": 0.243, "(10-11)": 0.229}}, "r²SCAN with spin–orbit coupling": {"rho_lambda_1e-16_ohm_m2": {"along a": 27.0, "along c": 505.0, "mean": 39.5}, "mean_speed_1e5_m_s": 4.0, "ballistic_conductance_1e15_S_m2": {"(0001)": 0.0484, "(10-10)": 0.238, "(11-20)": 0.24, "(10-11)": 0.226}}}, "at_0_K": {"Hall_coefficient_1e-10_m3_C": {"r²SCAN": {"equal_mean_free_paths": {"field along a": 8.66, "field along c": 15.9, "mean": 11.1}, "equal_relaxation_times": {"field along a": 6.26, "field along c": 15.0, "mean": 9.17}}}, "largest_change_of_a_component_with_finer_meshes_and_sheets_in_r²SCAN": {"equal_mean_free_paths": {"1e-10_m3_C": 0.031, "percent_of_the_largest_component": 0.2}, "equal_relaxation_times": {"1e-10_m3_C": 0.026, "percent_of_the_largest_component": 0.2}}}, "copper_calculated_likewise": {"Hall_coefficient_at_295_K_1e-10_m3_C": {"with_the_phonons'_scattering": {"r²SCAN": -0.399, "PBEsol": -0.389, "RPBE": -0.477}, "equal_mean_free_paths": {"r²SCAN": -0.357, "PBEsol": -0.358, "LAK": -0.35, "HSE06": -0.375}, "equal_relaxation_times": {"r²SCAN": -0.452, "PBEsol": -0.453, "LAK": -0.444, "HSE06": -0.472}}, "transverse_magnetoresistance_at_100_T_nm_percent": {"r²SCAN": 0.027, "PBEsol": 0.027, "LAK": 0.027, "HSE06": 0.028}}, "structure_in_r²SCAN": {"conventional_cell": {"lengths_A": [5.8045, 5.8045, 14.9528], "angles_deg": [90.0, 90.0, 120.0]}, "primitive_vectors_A": [[5.8045, 0.0, 0.0], [-2.9022, 5.0268, 0.0], [0.0, 0.0, 14.9528]], "fractional_sites": [["Pb", 0.0, 0.0, 0.0], ["Pb", 0.0, 0.0, 0.5], ["Ta", 0.0, 0.0, 0.25], ["Ta", 0.0, 0.0, 0.75], ["Ta", 0.3333, 0.6667, 0.25], ["Ta", 0.6667, 0.3333, 0.75], ["Ta", 0.6667, 0.3333, 0.25], ["Ta", 0.3333, 0.6667, 0.75], ["S", 0.3362, 0.0, 0.1465], ["S", 0.0, 0.3362, 0.1465], ["S", 0.6638, 0.6638, 0.1465], ["S", 0.6638, 0.0, 0.6465], ["S", 0.0, 0.6638, 0.6465], ["S", 0.3362, 0.3362, 0.6465], ["S", 0.0, 0.3362, 0.3535], ["S", 0.3362, 0.0, 0.3535], ["S", 0.6638, 0.6638, 0.3535], ["S", 0.0, 0.6638, 0.8535], ["S", 0.6638, 0.0, 0.8535], ["S", 0.3362, 0.3362, 0.8535]]}, "notes_on_the_results": {"doubts": ["In HSE06 the program warned of a possible lower state, with a gap or unpaired spins, though true metals can get that warning too. None was searched for.", "In r²SCAN its ρλ differs 16-fold between directions, so a polycrystal's Hall coefficient can lie far from this mean."]}, "run_times": ["r²SCAN relaxation of the crystal, with a search for lower electronic states, in our DFT code (20 atoms): 202 s on 32 vCPUs (Intel Xeon).", "r²SCAN Fermi sheets at 295 K, with their orbits in a magnetic field, in our DFT code (20 atoms): 74 s on 16 vCPUs (Intel Xeon).", "r²SCAN Fermi sheets at 0 K, with their orbits in a magnetic field, in our DFT code, 2 runs (20 atoms): 34 to 59 s each on 16 vCPUs (AMD EPYC, Intel Xeon).", "PBEsol Fermi sheets at 295 K, with their orbits in a magnetic field, in our DFT code (20 atoms): 121 s on 16 vCPUs (Intel Xeon).", "LAK Fermi sheets at 295 K, with their orbits in a magnetic field, in our DFT code (20 atoms): 46 s on 16 vCPUs (AMD EPYC).", "HSE06 Fermi sheets at 295 K, with their orbits in a magnetic field, in our DFT code (20 atoms): 173 s on 16 vCPUs (AMD EPYC).", "r²SCAN with spin–orbit coupling Fermi sheets at 295 K, with their orbits in a magnetic field, in our DFT code (20 atoms): 373 s on 16 vCPUs (Intel Xeon).", "r²SCAN Fermi sheets at 295 K, for the sum over their triangles, in our DFT code (20 atoms): 65 s on 16 vCPUs (AMD EPYC).", "PBEsol Fermi sheets at 295 K, for the sum over their triangles, in our DFT code (20 atoms): 62 s on 16 vCPUs (AMD EPYC).", "LAK Fermi sheets at 295 K, for the sum over their triangles, in our DFT code (20 atoms): 176 s on 16 vCPUs (Intel Xeon).", "HSE06 Fermi sheets at 295 K, for the sum over their triangles, in our DFT code (20 atoms): 731 s on 16 vCPUs (Intel Xeon).", "r²SCAN with spin–orbit coupling Fermi sheets at 295 K, for the sum over their triangles, in our DFT code (20 atoms): 412 s on 16 vCPUs (Intel Xeon).", "r²SCAN Fermi sheets at 0 K, for the sum over their triangles, in our DFT code (20 atoms): 54 s on 16 vCPUs (AMD EPYC)."]}